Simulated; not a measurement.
{"formula": "ScZrFe10", "space_group": "Pmmm", "property": "relaxed structure and formation energy", "method": {"name": "r²SCAN", "program": "dft", "known_error": "On magnetic metals in our tests, it missed measured formation enthalpies by 0.08 eV per atom and volumes by 2% on average. Its competing phases and elements may have used any of our builds. Put on one zero, their energies agreed within 0.13 meV per atom in nine of ten, but about one magnetic run in fifty ended in another state."}, "notes": ["A learned potential took the relaxation's first steps, and DFT finished it. No distortion of lower symmetry was looked for, except any that an order of spins or orbitals brings, so the crystal may be unstable against one.", "The hull is built from a list of measured and predicted phases of these elements, in the same method. Most of those were relaxed by a learned potential and then loosely by DFT, which in a few left the potential's cell as it was.", "In our tests the cohesive energies of 22 transition metals missed by 0.4 eV per atom on average, and a compound carries its elements' errors in proportion.", "The states at the Fermi level are averaged over about 0.1 eV.", "A label such as Fe1 counts that element's sites, in the structure's order.", "The formation energy is relative to hcp Sc (ferromagnetic in r²SCAN, unlike the real metal; the moments lower that metal by about 40 meV per Sc atom), ω-Zr (lower in r²SCAN than its usual form) and ferromagnetic bcc Fe.", "Our list of phases has no other structure of this formula, so none was compared.", "r²SCAN puts the magnetic metals Cr, Fe and Co too low in energy beside many of their compounds, so one that has been made can seem unstable, most of all where that element is among its competing phases. In our tests, the formation energies of CoSb, Co₂P, Zr₂Co, HfCo₂, FeGe, FeSi and Cr₃Si lay about 0.1 to 0.2 eV per atom above measured ones, but those of Pt's alloys with Cr or Fe (CrPt₃, FePt, FePt₃ and Fe₃Pt) lay about as far below.", "r²SCAN can give a metal moments that are too large, or that the real one lacks, and can choose the wrong order."], "structure": {"cell": {"a": 3.982, "b": 4.915, "c": 8.513}, "sites": [["Sc", "1a", 0, 0, 0], ["Zr", "1g", 0, 0.5, 0.5], ["Fe", "1d", 0.5, 0, 0.5], ["Fe", "1f", 0.5, 0.5, 0], ["Fe", "2q", 0, 0, 0.3326], ["Fe", "2r", 0, 0.5, 0.166], ["Fe", "4v", 0.5, 0.2504, 0.2502]], "relaxed_in": "r²SCAN", "before_relaxation": {"source": "a guess, made by putting other elements into a structure that a learned potential had relaxed, and scaling its cell", "space_group": "Pmmm", "cell": {"a": 3.924, "b": 4.884, "c": 8.463}, "sites": [["Sc", "1a", 0, 0, 0], ["Zr", "1g", 0, 0.5, 0.5], ["Fe", "1d", 0.5, 0, 0.5], ["Fe", "1f", 0.5, 0.5, 0], ["Fe", "2q", 0, 0, 0.3389], ["Fe", "2r", 0, 0.5, 0.1735], ["Fe", "4v", 0.5, 0.2522, 0.2549]]}}, "values": {"formation_energy_eV_per_atom": -0.01, "energy_above_hull_meV_per_atom": 95, "cohesive_energy_eV_per_atom": 4.71, "band_gap_eV": 0.0, "states_at_fermi_level_per_eV_per_atom": 0.52, "unenhanced_sommerfeld_coefficient_mJ_per_K2_per_mol_of_atoms": 1.22, "density_g_per_cm3": 6.92, "volume_Å3_per_atom": 13.89, "magnetic_order": "ferrimagnetic", "kind_of_order_is_decided_in_this_method": true, "net_moment_μB_per_formula_unit": 22.88, "dimensions_of_bonding": 3, "is_polar": false, "nearest_neighbours_Å": {"Fe–Fe": 2.44, "Sc–Fe": 2.83, "Zr–Fe": 2.84}, "neighbours": {"Sc": "18 Fe (2 at 2.83, 4 at 2.84 and 12 at 3.16 Å)", "Zr": "18 Fe (6 at 2.84 and 12 at 3.16 Å)", "Fe1": "8 Fe (4 at 2.45 and 4 at 2.46 Å) and 4 Zr at 3.16 Å [icosahedron]", "Fe2": "8 Fe (4 at 2.44 and 4 at 2.46 Å) and 4 Sc at 3.16 Å [distorted icosahedron]", "Fe3": "9 Fe (6 at 2.44 to 2.45 and 3 at 2.84 to 2.85 Å), 1 Sc at 2.83 Å and 2 Zr at 2.84 Å", "Fe4": "9 Fe (6 at 2.44 to 2.45 and 3 at 2.83 to 2.84 Å), 2 Sc at 2.84 Å and 1 Zr at 2.84 Å", "Fe5": "8 Fe (2 at 2.44, 3 at 2.45 and 3 at 2.46 Å), 2 Zr at 3.16 Å and 2 Sc at 3.16 Å [distorted icosahedron]"}, "shortest_distances_of_other_pairs_Å": {"Sc–Sc": 3.98, "Zr–Zr": 3.98}, "lowest_mixture_of_other_formulas": [{"formula": "ScZrFe4", "space_group": "F-43m", "share_of_atoms": 0.5, "formation_energy_eV_per_atom": -0.211, "structure_is_from": "the Materials Project"}, {"formula": "Fe", "share_of_atoms": 0.5}], "energy_above_that_mixture_meV_per_atom": 95}, "run_times": {"relaxation_and_ground_state": ["The learned potential PET-OMat, first guess at the structure, which DFT may not use (12 atoms): 9 s on 4 vCPUs (AMD EPYC).", "r²SCAN single point (12 atoms, 60 k-points, spin-polarised): 21 s on 4 vCPUs (AMD EPYC).", "r²SCAN single point (12 atoms, 280 k-points, spin-polarised, light settings): 18 s on 16 vCPUs (AMD EPYC).", "r²SCAN relaxation, 3 runs (12 atoms, 252 k-points, spin-polarised): from 21 s (6 steps) to 33 s (9 steps) on 16 vCPUs (AMD EPYC), summing to 79 s.", "r²SCAN single point (12 atoms, 280 k-points, light settings): 15 s on 4 vCPUs (AMD EPYC).", "r²SCAN single point, 37 runs (spin-polarised): from 9 s (12 atoms, 280 k-points, light settings) to 83 s (24 atoms, 144 k-points, light settings) on 16 vCPUs, summing to 16 min.", "r²SCAN single point with band energies (12 atoms, 504 k-points, bands at 244 k-points, spin-polarised): 22 s on 16 vCPUs (AMD EPYC).", "Together these used 4.8 vCPU-hours."]}}